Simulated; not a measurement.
{"material": "I4/mmm Mn₃Ga(001) on Fd-3m LuIr₂(100)", "family": "joints between two conductors", "design": {"substrate": "LuIr2", "film": "Mn3Ga", "fit": 1}, "method": "One abrupt interface between two stoichiometric slabs in vacuum, at 0 K, with the film strained to the substrate. Indices are on the axes of each space group's standard setting. Each crystal was relaxed beforehand in r²SCAN+rVV10 in VASP. The learned potential PET-MAD ranked its faces and endings, and with D3 chose the arrangement, and but for magnetic metals and some other magnets set the film's thinning and inner displacements and each slab's far face, which DFT holds as they are. r²SCAN+rVV10 in our DFT code (PAW, 480 eV, dipole correction) relaxed up to 6 Å on each side of the interface, and the same atoms of each slab alone, for up to three pairs of endings. The values are those of the pair with the highest work of separation less the cost of its two cuts, which is the potential's less what the bare slabs gain in DFT.", "check_against_measurements": {"summary": "The works were compared with published values for 30 pairs. The 6 pairs of solid elements, whose values rest on estimated surface energies, were 0.27 J/m² off (root mean square), but the 24 of a metal on a carbide, nitride or boride, mostly measured as liquid drops and then raised by 28% (the median by which the solid metals' calculated surface energies exceed their liquids' measured surface tensions), were 1.3 J/m² too high on average, and their differences hardly beat predicting none (1.15 against 1.26 J/m²). The work functions of 41 faces, nearly all of elements, were 0.31 eV off, and 0.11 eV too low on average. Works between other compounds, and the distance, are unchecked. About a fifth of the library was added after this comparison: most of its magnets, ordered alloys and semimetals, every crystal of over 24 atoms, and those with Pr, Nd or a noble gas.", "properties": {"work of separation": {"bar": "missed, with an error in a change of 1.18 J/m², against a bar of 0.45 and 1.44 for predicting no change", "least_change_taken_as_resolved": "1.45 J/m²"}, "contact potential": {"bar": "missed, with an error in a change of 0.41 eV, against a bar of 0.30 and 0.82 for predicting no change", "least_change_taken_as_resolved": "0.45 eV"}}}, "known_limit": "Where our DFT code holds a lanthanide's 4f shell in the core, it uses pslibrary's PAW files with an added f projector. That projector was set by agreement with VASP, so a repeat in VASP isn't wholly independent.", "warnings": ["r²SCAN often makes a magnetic metal's moments too large, as it may Mn₃Ga's.", "The 4f electrons of Lu are held in the core, as for a trivalent atom, by pslibrary's PAW files with an added f projector that was set by agreement with VASP.", "Nothing tests how far the two crystals would react in time, or whether this interface could be grown. Other faces, endings or oxygen contents can give very different values."], "substrate": {"formula": "LuIr2", "space_group": "Fd-3m", "lattice_lengths_A": [7.431, 7.431, 7.431], "face": "(100)", "cells_in_the_ending": 1, "outer_planes_before_relaxing": "Ir₂, Lu at 0.9 Å, Ir₂ at 1.9 Å, Lu at 2.8 Å", "on_the_relaxed_bare_face": "each element's outermost atom lies at a depth of 0.0 Å for Ir and 0.7 Å for Lu", "bare_work_function_eV": 4.86}, "film": {"formula": "Mn3Ga", "space_group": "I4/mmm", "lattice_lengths_A": [3.802, 3.802, 7.279], "face": "(001)", "cells_in_the_ending": 1, "outer_planes_before_relaxing": "Mn₂, MnGa at 1.8 Å", "on_the_relaxed_bare_face": "each element's outermost atom lies at a depth of 0.0 Å for Mn and 2.0 Å for Ga", "note": "The lattice lengths are the unstrained crystal's, and the bare levels the strained film's.", "bare_work_function_eV": 4.4}, "fit": "2 cells of Mn₃Ga(001) on 1 of LuIr₂(100), with [1-10] along [011], in 27.6 Å² and 53 atoms; the film is strained by −2.3% and −2.3% in the plane and +2.5% along its normal", "values": {"work_of_separation_J_per_m2": 4.45, "shortest_distance_across_A": 2.59, "contact_potential_eV": -0.46}, "standard_errors": {}, "definitions": {"work_of_separation_J_per_m2": "The energy to part the interface into two relaxed slabs, with the film still strained.", "shortest_distance_across_A": "The shortest distance between an atom of the substrate and one of the film.", "contact_potential_eV": "The film's work function less the substrate's, on the bare faces that join."}, "search": ["the learned potential PET-MAD, with D3's dispersion, relaxed 48 placings of 6 pairs of endings, and has a work of separation of 5.77 J/m² for this one", "LuIr₂ ends, before relaxing and in one cell of its face, in Ir₂, Lu at 0.9 Å, Ir₂ at 1.9 Å, Lu at 2.8 Å", "Mn₃Ga ends, before relaxing and in one cell of its face, in Mn₂, MnGa at 1.8 Å", "the potential has no spin, and was given V in place of Mn", "in the search, magnetic Mn₃Ga kept its bulk's structure throughout"], "other_endings": ["in the same DFT with Mn₃Ga ending in MnGa, Mn₂ at 1.8 Å, which ranks 0.65 J/m² behind: contact potential −0.40 eV and work of separation 3.83 J/m², with a bare work function of 4.46 eV for Mn₃Ga and Ga–Ir nearest across (its joined cell's furthest atom, of Mn, moved 0.09 Å)", "in the same DFT with LuIr₂ ending in Ir, Lu at 0.9 Å, Ir₂ at 1.9 Å, Lu at 2.8 Å (the cut goes through a plane of Ir₂, and leaves it partly filled, with Ir), which ranks 1.24 J/m² behind: contact potential +0.35 eV and work of separation 3.42 J/m², with a bare work function of 4.05 eV for LuIr₂ and Mn–Ir nearest across (its joined cell's furthest atom, of Ir, moved 1.30 Å; less sure, for a rearranged joined cell and a rearranged bare slab)"], "bonding": "shortest distance across 2.59 Å (Mn–Ir, the film's atom first); contacts within 1.17 times their covalent radii and 0.7 Å of both atoms' shortest: Mn–Ir 29.0 per nm² at 2.59–2.68 Å, Mn–Lu 7.2 per nm² at 2.99 Å", "magnetism": ["bulk Mn₃Ga is ferrimagnetic, with 3.7 µB on Mn (opposed) and 2.9 µB on Mn and 2.0 µB for each formula unit, which came lowest from 10 collinear starts in VASP's r²SCAN before it was relaxed, by 82 meV for each magnetic atom; longer and non-collinear orders weren't tried, and the real crystal's may differ", "in our DFT code's spheres, which differ from VASP's, its magnetic atoms nearest the interface have 3.5 to 3.7 µB on Mn, against 3.9 µB on Mn at the bare face; inside the slab they have 2.9 to 3.5 µB on Mn", "with spins started as in the bulk, the joined cell has 18.4 µB, and its parts 20.3"], "moments_of_the_structures_atoms_bohr_magnetons": [-0.0, -0.02, -0.02, -0.0, -0.01, -0.01, -0.0, -0.0, 0.0, 0.0, 0.03, 0.03, -0.0, 0.05, 0.04, 0.01, 0.04, 0.04, -0.03, 0.05, 0.12, -3.88, 0.05, 2.77, 2.77, -3.52, -0.08, 2.88, 2.88, -3.52, -0.08, 2.73, 2.73, -3.55, -0.09, 3.46, 3.46, -3.88, 0.05, 2.77, 2.77, -3.52, -0.08, 2.88, 2.88, -3.53, -0.08, 2.69, 2.69, -3.61, -0.08, 3.71, 3.71], "structure": {"cell_A": [[5.254, 0.0, 0.0], [0.0, 5.254, 0.0], [0.0, 0.0, 40.32]], "symbols": "Lu Ir Ir Lu Ir Ir Lu Ir Ir Lu Ir Ir Lu Ir Ir Lu Ir Ir Lu Ir Ir Mn Ga Mn Mn Mn Ga Mn Mn Mn Ga Mn Mn Mn Ga Mn Mn Mn Ga Mn Mn Mn Ga Mn Mn Mn Ga Mn Mn Mn Ga Mn Mn", "substrate_atoms": 21, "positions_from_the_learned_potential_A": [[5.24, 2.62, 6.79], [2.63, 1.22, 7.54], [2.63, 4.03, 7.53], [5.25, 5.25, 8.58], [1.32, 2.63, 9.35], [3.91, 2.63, 9.37], [2.62, 5.25, 10.35], [0.0, 3.93, 11.23], [0.0, 1.31, 11.22], [2.63, 2.63, 12.17], [3.94, 0.0, 13.09], [1.31, 0.0, 13.09], [5.25, 2.63, 14.04], [2.63, 1.3, 14.96], [2.63, 3.95, 14.96], [5.25, 5.25, 15.86], [1.29, 2.63, 16.76], [3.97, 2.62, 16.75], [2.62, 5.23, 17.75], [5.25, 3.92, 18.7], [5.25, 1.27, 18.66], [2.63, 1.35, 33.53], [2.63, 3.97, 33.53], [3.94, 0.03, 31.66], [1.31, 0.03, 31.66], [2.63, 3.97, 29.8], [2.63, 1.35, 29.8], [1.31, 0.03, 27.93], [3.94, 0.03, 27.93], [2.63, 1.35, 26.07], [2.63, 3.97, 26.07], [3.94, 0.03, 24.2], [1.31, 0.03, 24.2], [2.63, 3.97, 22.34], [2.63, 1.35, 22.34], [1.31, 0.03, 20.47], [3.94, 0.03, 20.47], [5.25, 3.97, 33.53], [5.25, 1.35, 33.53], [1.31, 2.66, 31.66], [3.94, 2.66, 31.66], [5.25, 1.35, 29.8], [5.25, 3.97, 29.8], [3.94, 2.66, 27.93], [1.31, 2.66, 27.93], [5.25, 3.97, 26.07], [5.25, 1.35, 26.07], [1.31, 2.66, 24.2], [3.94, 2.66, 24.2], [5.25, 1.35, 22.34], [5.25, 3.97, 22.34], [3.94, 2.66, 20.47], [1.31, 2.66, 20.47]], "relaxed_positions_A": [[5.24, 2.62, 6.79], [2.63, 1.22, 7.54], [2.63, 4.03, 7.53], [5.25, 5.25, 8.58], [1.32, 2.63, 9.35], [3.91, 2.63, 9.37], [2.62, 5.25, 10.35], [0.0, 3.93, 11.23], [0.0, 1.31, 11.22], [2.63, 2.63, 12.17], [3.94, 0.0, 13.09], [1.31, 0.0, 13.09], [5.26, 2.63, 14.05], [2.63, 1.3, 14.94], [2.63, 3.94, 14.93], [5.25, 5.26, 15.87], [1.34, 2.65, 16.8], [3.91, 2.65, 16.8], [2.63, 5.27, 17.85], [5.25, 3.98, 18.61], [5.25, 1.28, 18.57], [2.63, 1.33, 33.58], [2.63, 3.96, 33.58], [3.94, 0.02, 31.71], [1.31, 0.02, 31.71], [2.63, 3.96, 29.84], [2.63, 1.33, 29.84], [1.31, 0.02, 27.98], [3.94, 0.02, 27.98], [2.63, 1.33, 26.11], [2.63, 3.96, 26.11], [3.94, 0.02, 24.26], [1.31, 0.02, 24.26], [2.63, 3.95, 22.4], [2.63, 1.34, 22.41], [1.3, 0.0, 20.53], [3.95, 0.0, 20.53], [5.25, 3.96, 33.58], [5.25, 1.33, 33.58], [1.31, 2.64, 31.71], [3.94, 2.64, 31.71], [5.25, 1.33, 29.84], [5.25, 3.96, 29.84], [3.94, 2.64, 27.98], [1.31, 2.64, 27.98], [5.25, 3.96, 26.11], [5.25, 1.33, 26.11], [1.31, 2.64, 24.27], [3.94, 2.64, 24.27], [5.25, 1.33, 22.42], [5.25, 3.94, 22.44], [3.92, 2.63, 20.38], [1.33, 2.63, 20.38]], "largest_force_eV_per_A": 0.077}, "run_times": ["structure search with the learned potential PET-MAD and D3 (53 atoms): 158 s on 16 vCPUs (AMD EPYC).", "r²SCAN+rVV10 relaxation of a slab in our DFT code, 5 runs (21 to 53 atoms): 91 to 2,728 s each on 16 vCPUs (Intel Xeon).", "r²SCAN+rVV10 single point of a slab in our DFT code, 5 runs (21 to 53 atoms): 51 to 1,747 s each on 16 vCPUs (Intel Xeon).", "r²SCAN+rVV10 relaxation of a slab in our DFT code (32 atoms): 427 s on 16 vCPUs (Intel Xeon).", "r²SCAN+rVV10 single point of a slab in our DFT code, 2 runs (32 atoms): 96 to 110 s each on 16 vCPUs (Intel Xeon).", "r²SCAN+rVV10 relaxation of a slab in our DFT code (32 atoms): 150 s on 16 vCPUs (Intel Xeon)."]}